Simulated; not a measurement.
{"formula": "Ti2TaNb", "space_group": "Cmcm", "property": "orbital make-up of the electronic states", "method": {"name": "r²SCAN, with Löwdin's projections of the states", "program": "our DFT code", "known_error": "In our tests on 61 crystals, our DFT code and VASP agreed within 0.05 eV on a centre and 1 point on a share nine times in ten, but another choice of orbitals often changes a share by 10 to 60% of itself, and typically moves a centre by 0.1 eV, or by 0.3 for an early metal's d and 0.7 for a metal's p."}, "notes": ["Our DFT code projects the states on free atoms' orbitals, made orthogonal by Löwdin's method, and our own script averages over energy, so counts and shares are approximate.", "A shell's centre is the mean energy of the middle 80% of its filled states, over all its element's atoms, and its marks are the means around their 10% and 90% points. Its count includes its share of the bonds, so a formally empty shell has one too.", "Energies are from the Fermi level, and states are counted down to −17 eV. A shell may have gaps between its marks, so its centre is a mean and needn't be a level. Weight in a distant band can pull a mark far out, and the centre too.", "Densities of states are of both spins, and are converged to about 5%, except beside narrow peaks and in dips. Those at the Fermi level are averaged over about 0.1 eV, so beside a steep edge they take in its tail.", "The rest of the states lies in shells that aren't named, such as most elements' outer s, or in no orbital, as between the atoms. Most metals' empty p shells aren't projected on, so their neighbours' counts and shares take in part of that weight.", "These states are calculated without spin–orbit coupling, which would split Ta 5d.", "The remaining notes are on the crystal's structure and ground state.", "r²SCAN can give a metal moments that are too large, or that the real one lacks, and can choose the wrong order."], "caution": "The crystal's structure or ground state is in some doubt; see the notes after the results.", "structure": {"cell": {"a": 9.525, "b": 8.85, "c": 3.361}, "sites": [["Ti", "8g", 0.2518, 0.1249, 0.25], ["Ta", "4c", 0, 0.3722, 0.25], ["Nb", "4c", 0, 0.8785, 0.25]], "relaxed_in": "r²SCAN", "starting_structure": "a calculated one from the Alexandria database"}, "values": {"filled_shells": {"Ti 3d": {"electrons_per_atom": 2.9, "centre_eV": -1.2, "lower_mark_eV": -2.8, "upper_mark_eV": -0.2}, "Ta 5d": {"electrons_per_atom": 4.1, "centre_eV": -1.63, "lower_mark_eV": -3.2, "upper_mark_eV": -0.4}, "Nb 4d": {"electrons_per_atom": 4.5, "centre_eV": -1.61, "lower_mark_eV": -3.1, "upper_mark_eV": -0.4}}, "states_at_the_fermi_level_per_eV_per_atom": 1.24, "mean_states_per_eV_per_atom_in_ranges_from_the_fermi_level": {"−1.5 to 0 eV": 1.49, "−0.3 to 0 eV": 1.41, "0 to 0.3 eV": 1.25, "0 to 1.5 eV": 0.94}, "shares_at_the_fermi_level_percent": {"Ti 3d": 47, "Ta 5d": 19, "Nb 4d": 18, "the rest": 15}, "states_at_the_fermi_level_per_eV_per_atom_of_its_element": {"Ti 3d": 1.17, "Ta 5d": 0.95, "Nb 4d": 0.92}}, "ground_state": {"method": "r²SCAN", "program": "our DFT code", "energy_above_hull_meV_per_atom": 60, "magnetic_order": "ferromagnetic"}, "notes_on_the_results": {"notes": ["Within 1.5 eV of the Fermi level the density of states, per eV and atom and averaged over about 0.1 eV, is highest (1.77) at −0.95 eV. It stays above half of that from −1.48 to +0.88 eV. Within 1.5 eV of the Fermi level it is lowest (0.53) at the upper end of that range.", "The remaining notes are on the crystal's structure and ground state.", "Another structure of this formula, one from OQMD in space group F-43m, lies 17 meV per atom below the crystal."]}, "run_times": {"this_property": ["Our DFT code, r²SCAN single point with density of states (8 atoms, 396 k-points, 2,000-point k-mesh for the density of states, spin-polarised): 54 s on 16 vCPUs (AMD EPYC)."]}}